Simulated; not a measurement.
{"formula": "Mn2O(PO4)", "space_group": "Pnma", "property": "electronic permittivity and Born charges", "method": {"name": "HSE06 perturbation theory, with the ions held, on the structure from r²SCAN+U (U = 1.7 eV on Mn), in its magnetic order", "program": "dft", "known_error": "In our tests of HSE06 on 15 magnetic insulators, beside four in which it gave no value or didn't finish, the electronic permittivity was typically 6% from the measured one, and no crystal's mean error was much over 10%, except in two compounds of Eu, whose values were 20 and 51% too high."}, "notes": ["The indices and the reflectance, at normal incidence, hold well below the gap and above the vibrations, and the polarisability is by Clausius and Mossotti's relation. A single permittivity is a mean over directions, and the single index and the reflectance follow from the mean electronic permittivity. The principal indices are listed lowest first, and the birefringence is their spread.", "Tensors have x along a and y in the plane of a and b, and a Born tensor is that of the atom at its site's listed position, with a row for each direction of the field. An element's sites are numbered in the structure's order.", "The structure's stability wasn't tested in HSE06.", "The remaining notes are on the crystal's structure and ground state.", "In our tests on oxides, the gap in r²SCAN with a U missed measured ones by 0.5 eV on average, and was about as often too wide as too narrow.", "r²SCAN+U can choose the wrong magnetic order, or give one to a crystal that really has none."], "caution": "Some of these results are doubtful; see the notes after them.", "values": {"electronic_permittivity": 3.71, "refractive_index": 1.93, "principal_refractive_indices": [1.83, 1.883, 2.055], "birefringence": 0.226, "reflectance_below_the_gap": 0.1, "electronic_polarisability_Å3_per_formula_unit": 10.7, "electronic_permittivity_tensor": [[3.35, 0, 0], [0, 4.22, 0], [0, 0, 3.55]], "born_charges_e": [{"site": "Mn1", "mean": 3.34, "tensor": [[2.45, 0.07, 0.21], [-0.69, 4.5, 0.57], [0.33, -0.21, 3.07]]}, {"site": "Mn2", "mean": 2.41, "tensor": [[2.32, 0, 0.02], [0, 2.39, 0], [0.31, 0, 2.52]]}, {"site": "P", "mean": 3.94, "tensor": [[3.95, 0, -0.4], [0, 3.88, 0], [0.21, 0, 3.98]]}, {"site": "O1", "mean": -1.74, "tensor": [[-1.99, 0, 0.86], [0, -1.1, 0], [0.93, 0, -2.14]]}, {"site": "O2", "mean": -1.96, "tensor": [[-2.62, 0, 0.79], [0, -1.65, 0], [0.76, 0, -1.61]]}, {"site": "O3", "mean": -2.15, "tensor": [[-1.67, 0, -0.37], [0, -3.35, 0], [-0.28, 0, -1.41]]}, {"site": "O4", "mean": -1.92, "tensor": [[-1.22, -0.03, -0.58], [-0.09, -2.34, -0.65], [-0.44, -0.75, -2.2]]}]}, "structure": {"cell": {"a": 7.651, "b": 6.343, "c": 7.815}, "sites": [["Mn", "4a", 0, 0, 0], ["Mn", "4c", 0.1436, 0.25, 0.3234], ["P", "4c", 0.3647, 0.25, 0.8336], ["O", "4c", 0.0195, 0.25, 0.5483], ["O", "4c", 0.1906, 0.25, 0.9306], ["O", "4c", 0.408, 0.25, 0.391], ["O", "8d", 0.1322, 0.5519, 0.2154]], "relaxed_in": "r²SCAN+U (U = 1.7 eV on Mn)", "starting_structure": "a calculated one from the Materials Project"}, "ground_state": {"method": "r²SCAN+U", "program": "dft", "energy_above_hull_meV_per_atom": 1, "magnetic_order": "ferromagnetic", "kind_of_order_is_decided_in_this_method": false}, "notes_on_the_results": {"notes": ["Where the gap without exact exchange is narrow or closed, as it is here, HSE06's electronic permittivity can be far off.", "The remaining notes are on the crystal's structure and ground state.", "The magnetic order is undecided, since the lowest states are too close to rank with confidence.", "The gap depends on the order: in r²SCAN+U and on the same k-points, another state, with a net moment of 4.0 μB per formula unit, has a gap that is 0.35 eV wider."]}, "run_times": {"this_property": ["HSE06 single point (32 atoms, 24 k-points, spin-polarised): 7.6 min on 16 vCPUs (Intel Xeon).", "HSE06 DFPT permittivity and Born charges with their ground state (32 atoms, 24 k-points, further k-points of its own for the field's response, spin-polarised): 8.2 min on 32 vCPUs (AMD EPYC).", "Together these used 6.4 vCPU-hours."]}}